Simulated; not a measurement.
{"formula": "RbGeP", "space_group": "Cm", "property": "relaxed structure and formation energy", "method": {"name": "r²SCAN+rVV10", "program": "dft"}, "notes": ["The hull is built from a list of measured and predicted phases of these elements, in the same method. Most of those were relaxed by a learned potential and then loosely by DFT, which in a few left the potential's cell as it was.", "A label such as Rb1 counts that element's sites, in the structure's order.", "The formation energy is relative to bcc Rb, diamond Ge and black P (measured enthalpies usually start from red P or else from white P, which lies higher).", "Our list of phases has no other structure of this formula, so none was compared.", "The gap in r²SCAN+rVV10 is typically 20 to 30% too narrow, by our tests."], "structure": {"cell": {"a": 11.743, "b": 6.821, "c": 7.084, "beta": 127.39}, "sites": [["Rb", "2a", 0, 0, 0], ["Rb", "2a", 0.4817, 0, 0.4253], ["Ge", "2a", 0.5291, 0, -0.0353], ["Ge", "2a", 0.784, 0, 0.3562], ["P", "4b", 0.2235, 0.3382, 0.0059]], "relaxed_in": "r²SCAN+rVV10", "before_relaxation": {"source": "a calculated one from the Alexandria database", "space_group": "Cm", "cell": {"a": 11.934, "b": 6.958, "c": 7.226, "beta": 124.99}, "sites": [["Rb", "2a", 0, 0, 0], ["Rb", "2a", 0.4934, 0, 0.4766], ["Ge", "2a", 0.548, 0, 0.0179], ["Ge", "2a", 0.7895, 0, 0.3916], ["P", "4b", 0.2408, 0.3404, 0.056]]}}, "values": {"formation_energy_eV_per_atom": -0.298, "energy_above_hull_meV_per_atom": 112, "cohesive_energy_eV_per_atom": 3.11, "band_gap_eV": 2.2, "gap_is_direct": false, "least_direct_gap_eV": 2.25, "density_g_per_cm3": 2.79, "volume_Å3_per_atom": 37.57, "magnetic_order": "none", "dimensions_of_bonding": 3, "is_polar": true, "nearest_neighbours_Å": {"P–P": 2.21, "Ge–P": 2.39, "Rb–Ge": 3.45, "Rb–P": 3.45}, "neighbours": {"Rb1": "3 Ge (2 at 3.45 and 1 at 3.63 Å) and 4 P (2 at 3.45 and 2 at 3.48 Å)", "Rb2": "4 P (2 at 3.47 and 2 at 3.52 Å) and 1 Ge at 3.51 Å [RbP₄, all to one side, with angles of 37, 82, 117 and 151°]", "Ge1": "2 P at 2.39 Å, 1 Ge at 2.56 Å and 3 Rb (2 at 3.45 and 1 at 3.51 Å)", "Ge2": "2 P at 2.40 Å, 1 Ge at 2.56 Å and 1 Rb at 3.63 Å", "P": "1 P at 2.21 Å, 2 Ge at 2.39 and 2.40 Å and 4 Rb at 3.45 to 3.52 Å"}, "lowest_mixture_of_other_formulas": [{"formula": "Rb2GeP2", "space_group": "Ibam", "share_of_atoms": 0.833, "formation_energy_eV_per_atom": -0.492, "structure_is_from": "Alexandria"}, {"formula": "Ge", "share_of_atoms": 0.167}], "energy_above_that_mixture_meV_per_atom": 112}, "notes_on_the_results": {"notes": ["DFT reaches this structure both by itself and after a learned potential has taken the relaxation's first steps. No distortion of lower symmetry was looked for, except any that an order of spins or orbitals brings, so the crystal may be unstable against one.", "No moments survive from a start with parallel spins.", "The band gap is indirect, from a point near k = (0.26, 0, 0.25) to the zone-boundary point k = (0.5, 0.5, 0). The least direct gap lies at the zone-boundary point k = (0.5, 0.5, 0). Here k is in the reciprocal axes of the conventional cell."], "on_the_method": {"known_error": "On compounds with a large volume per atom in our tests, it missed measured formation enthalpies by 0.06 eV per atom and volumes by 1.7% on average. Its competing phases and elements may have used any of our builds. Put on one zero, their energies agreed within 0.13 meV per atom in nine of ten, but about one magnetic run in fifty ended in another state."}}, "run_times": {"relaxation_and_ground_state": ["The learned potential PET-MAD, first guess at the structure, which DFT may not use (6 atoms): 13 s on 4 vCPUs (AMD EPYC).", "r²SCAN+rVV10 single point, 2 runs (6 atoms, 48 k-points, spin-polarised): 14 to 17 s each on 4 vCPUs (Intel Xeon).", "r²SCAN+rVV10 relaxation, 3 runs (6 atoms): from 10 s (3×3×3 k-mesh, 5 steps) to 38 s (48 k-points, 7 steps) on 4 vCPUs (Intel Xeon), summing to 66 s.", "r²SCAN+rVV10 relaxation (6 atoms, 192 k-points, 2 steps): 16 s on 16 vCPUs (Intel Xeon).", "r²SCAN+rVV10 single point with band energies, 3 runs (6 atoms, 48 k-points): from 10 s (bands at 15 k-points) to 17 s (bands at 70 k-points) on 4 vCPUs (Intel Xeon), summing to 40 s.", "Together these used 14 vCPU-minutes."]}}